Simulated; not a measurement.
{"formula": "RbZnF3", "space_group": "Pm-3m", "property": "band gap", "method": {"name": "HSE06, without phonons or spin–orbit coupling, but for the values that name the coupling", "program": "dft"}, "values": {"band_gap_eV": 6.36, "gap_type": "indirect", "valence_top_at": "R", "conduction_bottom_at": "Γ", "least_direct_gap_eV": 7.69, "least_direct_gap_at": "Γ", "band_gap_with_spin_orbit_eV": 6.35}, "structure": {"cell": {"a": 4.107}, "sites": [["Rb", "1a", 0, 0, 0], ["Zn", "1b", 0.5, 0.5, 0.5], ["F", "3c", 0, 0.5, 0.5]], "relaxed_in": "r²SCAN", "starting_structure": "a calculated one from the Open Quantum Materials Database"}, "ground_state": {"method": "r²SCAN", "program": "dft", "energy_above_hull_meV_per_atom": 0, "band_gap_eV": 4.66, "magnetic_order": "none"}, "notes_on_the_results": {"notes": ["The gap with spin–orbit coupling is HSE06's, less the 0.01 eV that the coupling takes from the gap in r²SCAN on this structure."], "on_the_method": {"known_error": "In our tests on 19 halides to which it gave over 6 eV, HSE06 was 2 eV narrower than the measured gap on average."}}, "run_times": {"this_property": ["HSE06 single point with band energies (5 atoms, 5×5×5 k-mesh, bands at 2 k-points): 8 s on 16 vCPUs (Intel Xeon).", "r²SCAN+SOC single point with band energies (5 atoms, 128 k-points, with a search for the band edges over many further k-points): 8 s on 4 vCPUs (Intel Xeon).", "Together these used 2.7 vCPU-minutes.", "Of these, the runs added for a study of the band edges with spin–orbit coupling (methods run: r²SCAN+SOC) used 32 vCPU-seconds.", "A calculation may also rest on runs that weren't added for it."]}}